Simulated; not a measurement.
{"formula": "Li2HfTiIr2Sn2", "space_group": "P-4m2", "property": "spin–orbit splittings at the band edges", "method": {"name": "r²SCAN with spin–orbit coupling", "program": "dft", "known_error": "In our tests on 11 semiconductors with no atom heavier than tellurium, r²SCAN's split-off energies were typically 5% under the measured ones (in Carrier and Wei, arXiv:cond-mat/0403409), while its gaps are usually too narrow, and its spin splittings have had only one test against measurement (Sakano et al., arXiv:1205.3005)."}, "notes": ["The bands, and so the gap, were made self-consistent with spin–orbit coupling, with no atom moved.", "Coordinates of k are in the reciprocal axes of the conventional cell.", "The remaining notes are on the crystal's structure and ground state.", "In an intermetallic compound, boride, carbide or silicide of a transition metal, the gap in r²SCAN can be too wide as well as too narrow."], "structure": {"cell": {"a": 4.491, "c": 6.358}, "sites": [["Li", "2g", 0, 0.5, 0.2632], ["Hf", "1a", 0, 0, 0], ["Ti", "1c", 0.5, 0.5, 0.5], ["Ir", "2g", 0, 0.5, 0.7445], ["Sn", "1b", 0.5, 0.5, 0], ["Sn", "1d", 0, 0, 0.5]], "relaxed_in": "r²SCAN", "starting_structure": "a calculated one from the Open Quantum Materials Database"}, "values": {"r²SCAN_gap_without_the_coupling_eV": 1.21, "r²SCAN_gap_with_the_coupling_eV": 1.19, "valence_top_at": "near k = (0.48, 0, 0.5)", "conduction_bottom_at": "M", "valence_spin_splitting_meV": 12, "valence_spin_splitting_coefficient_α_eV_Å": 0.2, "conduction_spin_splitting_meV": 0, "conduction_spin_splitting_coefficient_α_eV_Å": "under 0.05"}, "ground_state": {"method": "r²SCAN", "program": "dft", "energy_above_hull_meV_per_atom": 4, "magnetic_order": "none"}, "notes_on_the_results": {"notes": ["Without the coupling, neither edge is a threefold level that lies clear of the other bands, so no split-off energy is given.", "Spins at the valence edge: the band's two branches lie 12 meV apart. The edge lies 0.030 Å⁻¹ from R, where time reversal makes them meet, and 3.0 meV higher than the band there. Near R they part by 2αk, with a linear coefficient α of 0.20 eV Å along [1 0 0], 0.08 along [0 1 0], and next to nothing at right angles to both. The spins circle round the point at right angles to k, in Rashba's pattern. Their component along any one axis makes up at most 60% of their squared length, with each direction of k weighted by its splitting squared. The points that are equivalent to it, or nearly, have other axes, and over them all the share is 50%. Rashba's pattern makes up 99% of the spins' squared length, with the same weights.", "Spins at the conduction edge: the band's two branches lie within 1 meV of each other. Near M they have no splitting that is linear in k, or one with a coefficient under 0.05 eV Å. The fit gives about 0.027, which is too small to be resolved here."]}, "run_times": {"this_property": ["r²SCAN+SOC single point with band energies (8 atoms, 64 k-points, with a search for the band edges over many further k-points): 28 s on 16 vCPUs (Intel Xeon)."]}}